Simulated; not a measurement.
{"material": "amorphous Ti₇₁Pb₂₀Nb₉ oxide", "nominal_atomic_percent": {"Nb": 3.16, "O": 64.85, "Pb": 7.03, "Ti": 24.96}, "how_its_cells_were_made": "The learned potential PET-MAD-S 1.6 cooled 6 melts of about 100 atoms (starting temperature 2900 to 3400 K) at 64 to 75 K/ps, with its pressure corrected to DFT's, to 45% of their starting temperature, and then to 300 K in a few ps. VASP, in r²SCAN+rVV10 without spin, then relaxed each glass's atoms and volume at 0 K. Springs kept the hot anions from pairing. So fast a quench leaves more disorder than a real glass has, and the composition may really crystallise or unmix.", "cell": "Number 1 of 6. One cell's values scatter about the glass's.", "atoms_in_the_cell": {"Nb": 4, "O": 67, "Pb": 7, "Ti": 25}, "structure": {"method": "A learned potential's quench, last relaxed in r²SCAN+rVV10 by our DFT code.", "cubic_cell_side_angstrom": 10.929, "positions_angstrom": {"Nb": [[4.9, 6.18, 8.71], [10.49, 10.67, 0.98], [6.25, 10.03, 4.65], [8.54, 5.22, 1.35]], "O": [[3.3, 6.58, 9.87], [4.37, 7.97, 7.65], [1.56, 8.42, 6.88], [9.95, 8.89, 7.38], [9.78, 4.3, 2.7], [10.52, 0.8, 5.67], [2.94, 9.96, 2.76], [4.41, 9.36, 4.81], [1.6, 3.47, 1.69], [1.75, 10.17, 5.11], [5.64, 4.75, 9.69], [1.34, 10.87, 0.32], [5.49, 10.44, 8.76], [7.28, 0.37, 10.6], [6.61, 2.97, 5.1], [3.07, 1.35, 1.84], [1.58, 5.18, 3.74], [10.67, 6.92, 5.01], [7.86, 9.15, 8.96], [5.05, 2.43, 0.24], [5.48, 5.77, 4.12], [5.9, 5.71, 7.1], [8.22, 0.87, 7.96], [8.83, 7.12, 10.91], [3.31, 1.45, 4.55], [9.79, 9.59, 10.38], [6.8, 6.26, 1.46], [4.32, 3.74, 5.57], [3.34, 2.31, 7.96], [3.54, 0.44, 10.04], [8.93, 6.47, 8.13], [3.23, 7.23, 5.17], [6.55, 9.1, 6.42], [10.47, 5.3, 0.56], [8.87, 2.0, 3.67], [3.37, 10.43, 7.23], [2.9, 3.39, 10.44], [7.94, 0.11, 5.19], [7.89, 5.18, 5.26], [8.22, 4.05, 0.03], [3.6, 4.69, 8.19], [0.24, 7.48, 9.71], [1.52, 6.41, 1.19], [0.03, 8.83, 1.6], [5.12, 10.58, 0.94], [8.98, 10.77, 2.2], [7.33, 4.21, 2.66], [5.65, 2.0, 8.79], [1.56, 7.81, 3.5], [4.08, 5.09, 1.29], [4.31, 7.37, 2.34], [5.58, 0.93, 6.2], [10.44, 3.96, 5.12], [6.93, 8.91, 3.48], [4.82, 3.27, 2.83], [10.0, 9.43, 4.47], [1.57, 2.6, 6.17], [8.69, 2.77, 6.25], [0.7, 10.87, 8.0], [0.39, 0.53, 2.91], [9.85, 1.09, 10.66], [1.75, 5.29, 6.59], [5.87, 0.71, 3.58], [3.08, 8.7, 0.5], [5.99, 7.49, 9.55], [9.7, 6.87, 2.43], [10.59, 3.38, 8.11]], "Pb": [[8.38, 4.2, 8.57], [8.56, 7.39, 5.89], [7.36, 1.8, 1.88], [1.21, 1.69, 9.53], [2.04, 9.13, 9.24], [6.98, 8.48, 0.9], [1.27, 5.28, 9.1]], "Ti": [[0.64, 4.81, 2.19], [3.38, 8.27, 3.55], [1.49, 6.34, 5.09], [9.43, 8.0, 8.94], [3.27, 8.77, 6.38], [3.25, 10.56, 0.9], [9.7, 0.37, 3.97], [6.07, 4.8, 5.51], [5.6, 5.19, 2.42], [3.45, 3.06, 1.32], [10.68, 2.68, 6.4], [10.58, 7.24, 0.58], [4.44, 3.32, 9.4], [0.31, 10.02, 6.52], [10.68, 8.06, 3.46], [4.46, 0.83, 7.66], [6.15, 8.9, 8.19], [3.22, 6.83, 0.79], [2.12, 0.35, 3.75], [8.78, 3.76, 4.39], [5.4, 0.73, 10.41], [2.86, 3.74, 6.63], [4.94, 2.19, 4.32], [7.49, 1.42, 6.37], [8.64, 0.03, 9.54]]}}, "density": {"method": "The volume that VASP's r²SCAN+rVV10 gave after the learned potential's quench.", "known_error": "It was 4% from the measured density (root mean square) in 45 oxide glasses and dense films.", "g_per_cm3": 5.2}, "thermal_conductivity": {"method": "Calculated by the harmonic theory of Allen and Feldman, in r²SCAN+rVV10 without spin, by our plane-wave PAW DFT code. That relaxed the cell's atoms again at its volume, to 0.003 eV/Å, and found its force constants by perturbation theory, at 500 eV and Γ. They were interpolated to 4×4×4 wavevectors, with the long-ranged forces of the Born charges. A mode's diffusivity sums its couplings to the others by the heat flux, and we gave that sum's delta function a Gaussian's standard deviation of 1.1 meV, which is four spacings of the lower half of the modes. The modes have Bose–Einstein statistics, and the structure is frozen at every temperature. Anharmonicity, the long free paths of sound waves, any electrons' heat and a film's interfaces are left out.", "known_error": "It usually reads low, and it failed its check on films. For about 55 bulk oxide glasses at room temperature, it gave a median 0.8 of the measured value, and 0.65 to 1.1 for eight in ten. About a quarter of those were measured as diffusivities, which we multiplied by our own heat capacities. For 19 oxide and nitride films the median was 0.8 too, but that range was 0.5 to 1.6, and it predicted the changes between one laboratory's films no better than assuming none. In–Zn and In–Ga–Zn oxides read 0.45 to 0.75, and no oxide of Hf or Zr could be checked. Other temperatures are nearly unchecked, and the cold values can be much lower still, as Si₃N₄'s was at 100 K.", "at_300_k_w_per_m_k": 0.923, "along_x_y_and_z_at_300_k_w_per_m_k": [0.926, 0.922, 0.922], "by_temperature_w_per_m_k": {"100 K": 0.418, "150 K": 0.611, "200 K": 0.751, "250 K": 0.851, "300 K": 0.923, "400 K": 1.01, "500 K": 1.07, "600 K": 1.1}}, "dielectric_response": {"method": "Perturbation theory in r²SCAN+rVV10 by our DFT code, on a shifted 2×2×2 mesh, with the ions' part from the harmonic modes at Γ. One soft mode can dominate that part in a cell.", "known_error": "These weren't themselves checked against measurements. In 356 oxide cells both constants were a median 2% above those of a method in VASP, whose static constant erred by about 25% against measured oxides. That one was 1.6 to 1.8 times too high for five of nine films with much La or Zr, and only 0.4 to 0.6 of the four highest measured constants, those of Nb₂O₅, SrTa₂O₆, LaLuO₃ and a bismuth borate.", "electronic_dielectric_constant": 5.43, "static_dielectric_constant": 36.4, "mean_born_charges_e": {"Nb": 6.33, "O": -2.68, "Pb": 3.52, "Ti": 5.19}}, "run_times": ["r²SCAN+rVV10 relaxation, perturbation theory with a field and Allen–Feldman sums in our DFT code (103 atoms): 651 s on 16 vCPUs (AMD EPYC)."]}